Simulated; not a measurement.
{"formula": "LaGaO3", "space_group": "Pm-3m", "property": "quasiparticle band gap", "method": {"name": "G₀W₀ from r²SCAN, without phonons or spin–orbit coupling, but for the values that name the coupling", "program": "dft", "known_error": "In our tests on 25 oxides such as SnO₂, CaO and LaAlO₃, G₀W₀ from r²SCAN missed 12 measured band gaps by 0.4 eV on average, either way, and lay 0.3 above 13 edges of absorption."}, "notes": ["r²SCAN puts the empty f levels of La among the d levels and mixes the two, which GW on fixed orbitals can't undo. Where those states form the conduction bottom, the gap can come out too wide. In our tests on eleven such crystals, a start from HSE06 gave from 0.7 eV less to 0.5 more than one from r²SCAN, and 0.2 less in the median, where in other wide gaps it gives 0.2 to 0.5 more.", "For the gap with spin–orbit coupling, each band edge is moved as the coupling moves it in r²SCAN.", "Excitons absorb light below this gap: by some tens of meV in a covalent semiconductor, by up to several tenths of an eV in an oxide, and by 1 to 4 eV where molecular ions or separate groups, such as NO₂⁻ or VO₄³⁻, hold them.", "The DFT code gives the quasiparticle levels, and our own scripts extrapolate them in plane waves and k-points and interpolate them onto a denser mesh of k-points."], "structure": {"cell": {"a": 3.878}, "sites": [["La", "1a", 0, 0, 0], ["Ga", "1b", 0.5, 0.5, 0.5], ["O", "3c", 0, 0.5, 0.5]], "relaxed_in": "r²SCAN", "starting_structure": "a calculated one from the Materials Project"}, "values": {"band_gap_eV": 5.04, "gap_type": "indirect", "valence_top_at": "R", "conduction_bottom_at": "Γ", "least_direct_gap_eV": 5.38, "least_direct_gap_at": "Γ", "numerical_error_eV": 0.06, "quasiparticle_weight_at_valence_top": 0.77, "quasiparticle_weight_at_conduction_bottom": 0.84, "gap_between_the_same_states_in_r²SCAN_eV": 3.89, "gap_between_the_same_states_with_bare_exchange_eV": 13.1, "band_gap_with_spin_orbit_eV": 5.03, "least_direct_gap_with_spin_orbit_eV": 5.33}, "measured": ["Measured on LaGaO3 (orthorhombic perovskite, Pnma): band gap 4.4 eV.", "Measured on LaGaO3 (Pnma): band gap 4.4 eV."], "ground_state": {"method": "r²SCAN", "program": "dft", "energy_above_hull_meV_per_atom": 40, "band_gap_eV": 3.89, "magnetic_order": "none"}, "notes_on_the_results": {"notes": ["On 128 k-points, with the screening and the empty bands cut off at 100 eV, G₀W₀'s gap is an unconverged 4.49 eV. Extrapolating the mesh, from 64 and 128 points, changes that by 0.00 eV. Extrapolating the basis, by runs with harder PAW files and cutoffs of up to 600 eV on a coarser mesh, changes it by +0.55 eV. The numerical error is about ±0.06 eV, mostly from the basis.", "Spin–orbit coupling changes r²SCAN's gap by under 0.02 eV.", "The remaining notes are on the crystal's structure and ground state.", "The crystal lies 40 meV per atom above another structure of this formula, a measured one (COD 1526869) in space group Pnma."]}, "run_times": {"this_property": ["G₀W₀@r²SCAN quasiparticle energies with their ground state, 5 runs (5 atoms): from 6 s (2×2×2 k-mesh, 153 bands, 100 eV screening cutoff) to 43 s (2×2×2 k-mesh, 1,085 bands, 400 eV screening cutoff) on 4 vCPUs (AMD EPYC), summing to 94 s.", "G₀W₀@r²SCAN quasiparticle energies with their ground state (5 atoms, 2×2×2 k-mesh, 1,972 bands, 600 eV screening cutoff): 41 s on 16 vCPUs (AMD EPYC).", "r²SCAN single point with band energies (5 atoms, 256 k-points, bands at 8 k-points): 4 s on 4 vCPUs (AMD EPYC).", "r²SCAN+SOC single point with band energies (5 atoms, 256 k-points, with a search for the band edges over many further k-points): 8 s on 4 vCPUs (AMD EPYC).", "Together these used 18 vCPU-minutes."]}}